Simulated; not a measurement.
{"material": "amorphous Si₈₀P₂₀ oxide", "family": "silicate glasses and oxynitrides", "design": {"base": "Si", "second": "P", "second_percent": 20, "third": null, "third_percent": 0, "fourth": null, "fourth_percent": 0, "nitrogen": 0}, "nominal_atomic_percent": {"O": 67.74, "P": 6.45, "Si": 25.81}, "method": "One cell of this glass, which learned potentials quenched from the melt and DFT then relaxed. One cell's values scatter about the glass's. Springs kept the hot anions from pairing. So fast a quench leaves more disorder than a real glass has, and the composition may really crystallise or unmix. VASP then calculated the cells in r²SCAN+rVV10 at one k-point, without spin. A cell counts as relaxed if no force is over 0.15 eV/Å. A learned potential proposes how the ions follow a strain or a field, and directions in which it slides are pinned. That can leave one cell's modulus a fifth too high. The moduli are Voigt's averages, an upper bound. Neighbours are counted within 1.32 times the cation's usual distance to its three nearest anions, and their means are over the cations. The mean bond length averages each kind of bond's median. The formation energy is from the elements' crystals and molecules, whose runs had their own cutoff and k-meshes, with no correction. The electrons' responses are plain r²SCAN's. The spectrum is of independent electrons on a finer mesh, with the empty bands raised by HSE06's shift. Tauc's line is fitted where α is 30,000 to 200,000 per cm, and no gap is given where it ends well below the cells' lowest transitions. The index is at 633 nm, from ε∞ in a finite field, with that spectrum's dispersion.", "check_against_measurements": {"summary": "Against measurements on dense films and bulk glasses of oxides and oxynitrides, this method's mean error, and its root-mean-square error in a change, were: density 1% low and 5% (45 cases); Young's modulus 18% low and 21% (29 cases); index 1% high and 3% (34 cases); dielectric constant κ 3% low and 37% (76 cases); Tauc gap 13% low and 23% (31 cases, and 1 with no value). Over amorphous materials of all sorts, they were 1% high and 2% for 50 bond lengths, and 1% high and 13% for 53 coordination numbers. No formation energy or thermal conductivity was compared.", "properties": {"density": {"bar": "met", "least_change_taken_as_resolved": "12%"}, "Young's modulus": {"bar": "missed, with an error in a change of 21% (23% among films), against a bar of 11% and 64% for predicting no change", "least_change_taken_as_resolved": "26%"}, "refractive index": {"bar": "missed, with an error in a change of 4.1% among films, against a bar of 3.5% and 19% for predicting no change", "least_change_taken_as_resolved": "7%"}, "dielectric constant κ": {"bar": "missed, with an error in a change of 37% (45% among films), against a bar of 15% and 90% for predicting no change", "least_change_taken_as_resolved": "57%"}, "Tauc gap": {"bar": "missed, with an error in a change of 23%, against a bar of 9% and 39% for predicting no change", "least_change_taken_as_resolved": "26%"}, "mean bond length": {"bar": "missed, with an error in a change of 2.7% among films, against a bar of 2% and 22% for predicting no change", "least_change_taken_as_resolved": "4%"}, "mean coordination number": {"bar": "missed, with an error in a change of 13% (15% among films), against a bar of 10% and 69% for predicting no change", "least_change_taken_as_resolved": "17%"}}}, "atoms_in_the_cell": {"O": 65, "P": 6, "Si": 25}, "density_g_per_cm3": 2.34, "youngs_modulus_gpa": 58.798, "mean_coordination": 4.0, "mean_bond_length_angstrom": 1.608, "formation_energy_ev_per_atom": -2.802, "static_dielectric_constant": 3.976, "refractive_index": 1.486, "tauc_gap_ev": 7.894, "bulk_modulus_gpa": 30.711, "shear_modulus_gpa": 24.895, "electronic_dielectric_constant": 2.185, "hse06_gap_between_levels_at_gamma_ev": 5.747, "failures": [], "structure_from_the_learned_potential": {"cubic_cell_side_angstrom": 11.111, "positions_angstrom": {"O": [[0.518, 0.622, 9.583], [1.0, 1.259, 0.942], [1.905, 2.061, 5.62], [3.473, 11.074, 5.414], [2.628, 8.717, 5.903], [10.438, 8.096, 1.212], [0.605, 8.413, 4.451], [5.341, 2.474, 9.003], [2.25, 9.893, 10.255], [5.473, 3.155, 6.488], [8.96, 5.642, 3.912], [8.045, 3.399, 10.376], [6.696, 4.566, 8.342], [1.032, 4.505, 6.897], [3.898, 4.423, 11.077], [10.638, 6.083, 5.551], [1.76, 7.094, 1.065], [3.26, 10.934, 1.258], [3.167, 5.143, 2.443], [10.824, 5.588, 0.136], [5.507, 8.391, 5.299], [0.22, 7.682, 9.97], [8.403, 5.919, 9.621], [0.743, 6.969, 7.536], [8.48, 8.233, 10.824], [5.996, 0.08, 8.07], [9.502, 1.309, 0.096], [9.218, 3.809, 8.108], [7.19, 2.262, 1.373], [0.176, 6.206, 2.998], [3.755, 6.759, 9.924], [4.382, 0.418, 10.13], [6.88, 6.984, 3.65], [7.719, 7.421, 6.038], [7.252, 4.779, 2.343], [9.019, 2.864, 2.963], [8.425, 6.784, 1.698], [1.48, 3.971, 0.989], [7.111, 8.072, 8.568], [8.94, 3.054, 5.624], [0.417, 9.518, 8.279], [11.09, 3.068, 10.261], [8.204, 1.401, 7.538], [6.504, 0.886, 5.606], [3.397, 2.449, 1.618], [9.519, 8.02, 7.842], [10.761, 1.837, 7.071], [6.621, 2.931, 3.99], [4.303, 7.186, 1.433], [1.77, 4.998, 9.687], [1.968, 6.409, 5.468], [10.902, 4.055, 4.175], [4.331, 2.138, 4.412], [2.561, 10.743, 7.857], [8.362, 9.36, 2.024], [7.934, 9.968, 6.817], [4.068, 4.618, 8.37], [4.67, 9.09, 10.88], [7.026, 0.911, 10.315], [2.187, 0.956, 3.312], [2.864, 7.599, 3.56], [0.885, 10.81, 5.915], [10.683, 1.456, 4.492], [6.218, 6.938, 10.774], [5.814, 5.791, 5.643]], "P": [[0.857, 5.87, 6.459], [10.554, 5.557, 4.066], [7.822, 6.078, 2.928], [6.278, 7.149, 5.347], [1.917, 7.879, 4.777], [8.9, 8.289, 1.216]], "Si": [[11.081, 1.536, 10.812], [0.303, 7.087, 0.356], [1.432, 10.52, 9.019], [0.503, 1.261, 5.818], [3.66, 10.337, 10.921], [2.428, 1.129, 1.738], [2.938, 6.738, 2.161], [9.294, 2.528, 7.128], [9.851, 2.802, 4.317], [2.993, 1.316, 4.665], [7.524, 7.253, 9.895], [4.714, 7.487, 11.016], [7.992, 1.943, 11.087], [5.368, 3.725, 7.986], [7.463, 3.146, 2.671], [8.051, 8.42, 7.275], [3.057, 3.989, 1.294], [8.094, 4.405, 9.118], [7.157, 0.272, 6.963], [5.747, 2.269, 5.175], [3.386, 5.187, 9.716], [0.707, 4.403, 10.765], [10.999, 8.027, 8.442], [5.692, 0.96, 9.387], [2.386, 10.294, 6.3]]}}, "structure_relaxed_by_dft": {"cubic_cell_side_angstrom": 11.101, "positions_angstrom": {"O": [[0.512, 0.602, 9.572], [1.008, 1.259, 0.929], [1.886, 2.055, 5.622], [3.466, 11.071, 5.402], [2.63, 8.708, 5.902], [10.43, 8.097, 1.213], [0.588, 8.386, 4.497], [5.322, 2.494, 9.009], [2.261, 9.87, 10.25], [5.466, 3.148, 6.493], [8.979, 5.633, 3.875], [8.049, 3.399, 10.361], [6.683, 4.578, 8.35], [1.056, 4.483, 6.9], [3.893, 4.432, 11.067], [10.642, 6.038, 5.539], [1.764, 7.082, 1.063], [3.26, 10.914, 1.273], [3.175, 5.137, 2.451], [10.796, 5.574, 0.161], [5.455, 8.27, 5.34], [0.21, 7.656, 9.963], [8.409, 5.926, 9.613], [0.714, 6.932, 7.53], [8.476, 8.244, 10.812], [5.956, 0.101, 8.052], [9.49, 1.302, 0.091], [9.207, 3.819, 8.089], [7.171, 2.265, 1.361], [0.21, 6.196, 3.0], [3.749, 6.771, 9.924], [4.363, 0.435, 10.132], [6.906, 6.992, 3.653], [7.726, 7.421, 6.026], [7.249, 4.79, 2.335], [9.008, 2.878, 2.942], [8.418, 6.801, 1.69], [1.481, 3.972, 0.991], [7.097, 8.067, 8.559], [8.934, 3.059, 5.603], [0.456, 9.482, 8.263], [11.087, 3.059, 10.244], [8.162, 1.425, 7.528], [6.484, 0.896, 5.584], [3.4, 2.443, 1.607], [9.505, 8.039, 7.838], [10.727, 1.817, 7.064], [6.606, 2.939, 3.974], [4.304, 7.193, 1.445], [1.758, 5.012, 9.689], [1.975, 6.4, 5.485], [10.905, 4.034, 4.149], [4.308, 2.161, 4.411], [2.573, 10.746, 7.853], [8.37, 9.378, 2.013], [7.898, 9.972, 6.81], [4.056, 4.637, 8.358], [4.688, 9.093, 10.875], [7.014, 0.914, 10.292], [2.171, 0.967, 3.31], [2.838, 7.596, 3.565], [0.884, 10.789, 5.918], [10.663, 1.436, 4.48], [6.22, 6.93, 10.774], [5.929, 5.693, 5.602]], "P": [[0.861, 5.842, 6.458], [10.565, 5.535, 4.048], [7.832, 6.083, 2.914], [6.306, 7.084, 5.336], [1.91, 7.865, 4.793], [8.897, 8.302, 1.211]], "Si": [[11.07, 1.526, 10.796], [0.3, 7.074, 0.366], [1.444, 10.502, 9.014], [0.487, 1.247, 5.815], [3.665, 10.329, 10.923], [2.427, 1.125, 1.735], [2.936, 6.732, 2.169], [9.271, 2.535, 7.113], [9.842, 2.788, 4.296], [2.979, 1.326, 4.66], [7.521, 7.255, 9.889], [4.718, 7.489, 11.016], [7.98, 1.942, 11.069], [5.356, 3.739, 7.982], [7.447, 3.151, 2.658], [8.036, 8.425, 7.265], [3.058, 3.987, 1.296], [8.091, 4.413, 9.109], [7.124, 0.289, 6.951], [5.731, 2.285, 5.163], [3.375, 5.2, 9.71], [0.698, 4.398, 10.761], [10.986, 8.009, 8.436], [5.669, 0.977, 9.379], [2.391, 10.285, 6.3]]}}, "run_times": ["melt and quench on the learned potential PET-MAD-S 1.6, 4 runs (96 to 103 atoms): 3,487 to 7,822 s each on 4 vCPUs (AMD EPYC, Intel Xeon).", "r²SCAN+rVV10 relaxation in VASP, 6 runs (96 to 103 atoms): 366 to 611 s each on 16 vCPUs (AMD EPYC, Intel Xeon).", "r²SCAN response to a field in VASP, 4 runs (96 to 99 atoms): 1,470 to 1,872 s each on 16 vCPUs (AMD EPYC).", "r²SCAN response to a field in VASP (again, by damped steps, as the Born charges had missed their sum rule), 2 runs (96 to 99 atoms): 2,274 to 2,673 s each on 16 vCPUs (AMD EPYC).", "r²SCAN+rVV10 force constants in VASP, 4 runs (96 to 99 atoms): 556 to 761 s each on 16 vCPUs (AMD EPYC, Intel Xeon).", "r²SCAN+rVV10 elastic constants in VASP, 6 runs (96 to 103 atoms): 757 to 1,078 s each on 16 vCPUs (AMD EPYC, Intel Xeon).", "HSE06 levels in VASP, 4 runs (96 to 99 atoms): 127 to 220 s each on 16 vCPUs (AMD EPYC, Intel Xeon).", "r²SCAN optical spectrum in VASP, 4 runs (96 to 99 atoms): 426 to 632 s each on 16 vCPUs (AMD EPYC, Intel Xeon).", "melt and quench on the learned potential PET-MAD-S 1.6 (with VASP's single points, to correct its pressure), 2 runs (96 atoms): 4,314 to 6,016 s each on 4 vCPUs (AMD EPYC)."]}